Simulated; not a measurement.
{"formula": "MgCuAs", "space_group": "P4/nmm", "property": "Seebeck coefficient against doping and temperature", "of": {"carriers": "electrons"}, "method": {"name": "Boltzmann equation at a constant relaxation time, on HSE06's bands with spin–orbit coupling, as our own script fitted them to its levels and r²SCAN's", "program": "The DFT code and BoltzTraP2 26.3.1", "known_error": "In our tests on five undoped semimetals at 300 K, it had the wrong sign in two, and missed the measured coefficients by 8 to 79 μV/K, while it gave another, Fe₂VAl, a false gap of about 1 eV. In later tests with the DFT code on ScAs and WSi₂, whose bands overlap by over 1 eV, it had the right signs, and missed their small coefficients by up to 7 μV/K. In our tests on 16 doped crystals with gaps under 1 eV in r²SCAN, it missed 66 measured coefficients by 20 μV/K in the median, and nine in ten by under 70."}, "notes": ["BoltzTraP2 interpolated the bands from 330 k-points that symmetry leaves distinct, and misses further points near the edges by about 1 meV.", "The undoped values hang on the gap, and the coefficient above all on the assumption that electrons and holes have the same relaxation time.", "Each mass is that of one parabolic band with as many electrons and the same conductivity or Seebeck coefficient. Those are of the electrons alone, and count the undoped crystal's own among them.", "The values without an axis are for grains of all orientations side by side.", "While one sign of carrier conducts, the coefficient depends on how the relaxation time changes with energy, and not on its length. The second set of values has scattering in proportion to the density of states, which in doped crystals missed measurements by more, nearly always falling short, and sometimes had the wrong sign.", "Doping only moves the Fermi level in the static crystal's bands, which is crude at 10²¹ per cm³. Phonon drag and polarons are left out, and whether the crystal can be so doped or so heated isn't calculated.", "The remaining notes are on the crystal's structure and ground state.", "A real form can lie above another if it is made at high pressure or temperature. DFT can also misrank two forms, as r²SCAN puts rutile above anatase, and hcp Co above bcc."], "caution": "Some of these results are doubtful; see the notes after them.", "structure": {"origin_choice": 2, "cell": {"a": 3.961, "c": 6.266}, "sites": [["Mg", "2c", 0.25, 0.25, 0.3209], ["Cu", "2a", 0.75, 0.25, 0], ["As", "2c", 0.25, 0.25, 0.7466]], "relaxed_in": "r²SCAN", "starting_structure": "a calculated one from the Materials Project"}, "values": {"net_doping_per_cm3": [1e+18, 1e+19, 1e+20, 1e+21], "seebeck_coefficient_microvolt_per_K": {"300 K": [-295, -251, -88, -27], "600 K": [76, -119, -155, -55], "900 K": [68, 14, -174, -82]}, "seebeck_coefficient_with_scattering_by_density_of_states_microvolt_per_K": {"300 K": [33, -205, -59, -13], "600 K": [85, -29, -108, -25], "900 K": [47, 17, -114, -39]}, "seebeck_coefficient_by_axis_microvolt_per_K": {"a": {"300 K": [-233, -257, -94, -29], "600 K": [138, -67, -162, -58], "900 K": [113, 62, -173, -85]}, "c": {"300 K": [-379, -244, -81, -24], "600 K": [-81, -210, -144, -49], "900 K": [-54, -100, -176, -76]}}, "conductivity_over_relaxation_time_1e18_per_ohm_m_s": {"300 K": [0.093, 0.74, 7.2, 67], "600 K": [1.1, 1.2, 7.0, 67], "900 K": [3.7, 3.6, 7.5, 67]}, "conductivity_over_relaxation_time_by_axis_1e18_per_ohm_m_s": {"a": {"300 K": [0.08, 0.59, 6.2, 68], "600 K": [1.2, 1.2, 6.2, 68], "900 K": [4.0, 3.8, 6.9, 68]}, "c": {"300 K": [0.12, 1.0, 9.2, 64], "600 K": [0.93, 1.3, 8.6, 64], "900 K": [3.0, 3.2, 8.5, 64]}}, "undoped_seebeck_coefficient_microvolt_per_K": {"300 K": 147, "600 K": 99, "900 K": 73}, "undoped_seebeck_coefficient_with_scattering_by_density_of_states_microvolt_per_K": {"300 K": 236, "600 K": 95, "900 K": 50}, "undoped_seebeck_coefficient_by_axis_microvolt_per_K": {"a": {"300 K": 236, "600 K": 158, "900 K": 118}, "c": {"300 K": -112, "600 K": -57, "900 K": -48}}, "undoped_conductivity_over_relaxation_time_1e18_per_ohm_m_s": {"300 K": 0.069, "600 K": 1.1, "900 K": 3.7}, "undoped_conductivity_over_relaxation_time_by_axis_1e18_per_ohm_m_s": {"a": {"300 K": 0.077, "600 K": 1.2, "900 K": 4.0}, "c": {"300 K": 0.053, "600 K": 0.92, "900 K": 3.0}}, "undoped_carriers_of_each_sign_per_cm3": {"300 K": 3e+17, "600 K": 5.7e+18, "900 K": 2.1e+19}, "fermi_level_above_the_conduction_band_bottom_eV": {"300 K": [-0.07, -0.01, 0.1, 0.46], "600 K": [-0.1, -0.06, 0.08, 0.46], "900 K": [-0.1, -0.08, 0.05, 0.44]}, "conductivity_mass_in_electron_masses": {"300 K": [0.38, 0.38, 0.39, 0.42], "600 K": [0.39, 0.39, 0.4, 0.42], "900 K": [0.4, 0.4, 0.41, 0.42]}, "seebeck_mass_in_electron_masses": {"300 K": [0.7, 0.69, 0.67, 0.91], "600 K": [0.69, 0.69, 0.7, 0.93], "900 K": [0.73, 0.73, 0.75, 0.96]}, "highest_power_factor_over_relaxation_time_1e10_W_per_m_K2_s": {"300 K": 6.2, "600 K": 20, "900 K": 45}, "doping_at_that_power_factor_per_cm3": {"300 K": 4e+19, "600 K": 1e+21, "900 K": 1e+21}, "seebeck_coefficient_at_that_power_factor_microvolt_per_K": {"300 K": -142, "600 K": -55, "900 K": -82}, "with_a_coefficient_of_at_least_100_microvolt_per_K": {"highest_power_factor_over_relaxation_time_1e10_W_per_m_K2_s": {"600 K": 18, "900 K": 42}, "doping_at_that_power_factor_per_cm3": {"600 K": 3e+20, "900 K": 6e+20}, "seebeck_coefficient_at_that_power_factor_microvolt_per_K": {"600 K": -100, "900 K": -102}}, "gap_of_these_bands_eV": 0.16}, "ground_state": {"method": "r²SCAN", "program": "dft", "energy_above_hull_meV_per_atom": 22, "magnetic_order": "none"}, "notes_on_the_results": {"notes": ["The bands are r²SCAN's, corrected by a fit to HSE06's own levels at 54 k-points. Near the edges the fit misses a point that is left out of it by about 9 meV, on average.", "The bands have a gap of 0.16 eV, against a gap of 0.06 eV in r²SCAN with spin–orbit coupling.", "Within 0.3 eV of their bottom, the conduction bands have minima at M (one valley, shared by 2 bands) and at Γ (one valley, 0.19 eV higher). Valleys with a barrier of under 15 meV between them count as one.", "The undoped crystal's own electrons and holes change the coefficient by 10 μV/K or more up to 10¹⁸ per cm³ at 300 K, up to 10¹⁹ at 600 K and up to 10²⁰ at 900 K, and the second set's often at heavier doping and lower temperature too. Those values, of which some even have their sign reversed, hang on the gap, and on giving electrons and holes the same relaxation time.", "The highest power factor is sought among the dopings of 10¹⁷ to 10²¹ per cm³ that give the coefficient the carriers' own sign, and leave the Fermi level within 0.5 eV of the gap. At 600 and 900 K it is still rising at one of those limits. At 600 and 900 K its coefficient is under 100 μV/K in size, so the carriers' own conduction of heat would leave a poor thermoelectric.", "The remaining notes are on the crystal's structure and ground state.", "Another structure of this formula, in space group Pnma, lies 7 meV per atom below the crystal.", "In r²SCAN, a gap as narrow as this crystal's is often half the real one, or less."]}, "run_times": {"this_property": ["r²SCAN+SOC single point with band energies, 4 runs (6 atoms, 192 k-points): from 12 s (bands at 50 k-points) to 16 s (bands at 101 k-points) on 16 vCPUs (AMD EPYC), summing to 60 s.", "r²SCAN+SOC single point with band energies, 2 runs (6 atoms, 192 k-points): 15 s (bands at 4 k-points) and 18 s (bands at 12 k-points) on 4 vCPUs (AMD EPYC).", "Gaussian-process model of a hybrid's correction to the bands, 4 runs: 1 s each on 4 vCPUs (AMD EPYC), summing to 4 s.", "HSE06+SOC single point with band energies, 3 runs (6 atoms, 75 k-points, light settings): from 65 s to 73 s (both of those: bands at 12 k-points) on 16 vCPUs (AMD EPYC), summing to 3.5 min.", "BoltzTraP2, band interpolation and Boltzmann transport (6 atoms, 6 bands, 330 irreducible k-points): 12 s on 4 vCPUs (AMD EPYC).", "BoltzTraP2, band interpolation and search for valleys (6 atoms, 6 bands, 330 irreducible k-points): 11 s on 4 vCPUs (AMD EPYC).", "Together these used 76 vCPU-minutes."]}}